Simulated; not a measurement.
{"formula": "Sr3PtAg", "space_group": "P2_1/c", "property": "orbital make-up of the electronic states", "method": {"name": "r²SCAN, with Löwdin's projections of the states", "program": "our DFT code", "known_error": "In our tests on 61 crystals, our DFT code and VASP agreed within 0.05 eV on a centre and 1 point on a share nine times in ten, but another choice of orbitals often changes a share by 10 to 60% of itself, and typically moves a centre by 0.1 eV, or by 0.3 for an early metal's d and 0.7 for a metal's p."}, "notes": ["Our DFT code projects the states on free atoms' orbitals, made orthogonal by Löwdin's method, and our own script averages over energy, so counts and shares are approximate.", "A shell's centre is the mean energy of the middle 80% of its filled states, over all its element's atoms, and its marks are the means around their 10% and 90% points. Its count includes its share of the bonds, so a formally empty shell has one too.", "Energies are from the Fermi level, and states are counted down to −12 eV. A shell may have gaps between its marks, so its centre is a mean and needn't be a level. Weight in a distant band can pull a mark far out, and the centre too.", "Densities of states are of both spins, and are converged to about 5%, except beside narrow peaks and in dips. Those at the Fermi level are averaged over about 0.1 eV, so beside a steep edge they take in its tail.", "The rest of the states lies in shells that aren't named, such as most elements' outer s, or in no orbital, as between the atoms. Most metals' empty p shells aren't projected on, so their neighbours' counts and shares take in part of that weight.", "The empty d shell of Sr is projected on for the shares, and not for the counts.", "The d shell of Sr is wide enough to take in part of the neighbours' states, so its weight at the Fermi level can be too high.", "These states are calculated without spin–orbit coupling, which would split Pt 5d."], "values": {"filled_shells": {"Pt 5d": {"electrons_per_atom": 9.6, "centre_eV": -2.78, "lower_mark_eV": -3.4, "upper_mark_eV": -2.0}, "Ag 4d": {"electrons_per_atom": 9.9, "centre_eV": -5.09, "lower_mark_eV": -5.5, "upper_mark_eV": -4.8}}, "states_at_the_fermi_level_per_eV_per_atom": 0.51, "mean_states_per_eV_per_atom_in_ranges_from_the_fermi_level": {"−1.5 to 0 eV": 0.4, "−0.3 to 0 eV": 0.49, "0 to 0.3 eV": 0.61, "0 to 1.5 eV": 0.85}, "shares_at_the_fermi_level_percent": {"Sr 4d": 61, "Pt 5d": 4, "Ag 4d": 1, "the rest": 34}, "states_at_the_fermi_level_per_eV_per_atom_of_its_element": {"Sr 4d": 0.52, "Pt 5d": 0.098, "Ag 4d": 0.021}}, "structure": {"cell": {"a": 9.771, "b": 7.878, "c": 9.189, "beta": 107.39}, "sites": [["Sr", "4e", 0.0415, 0.009, 0.2144], ["Sr", "4e", 0.2741, 0.6523, 0.1107], ["Sr", "4e", 0.3428, 0.1834, 0.0141], ["Pt", "4e", 0.0534, 0.1713, 0.5182], ["Ag", "4e", 0.4131, 0.531, 0.8433]], "relaxed_in": "r²SCAN", "starting_structure": "a calculated one from the Alexandria database"}, "ground_state": {"method": "r²SCAN", "program": "our DFT code", "energy_above_hull_meV_per_atom": 34, "magnetic_order": "none"}, "notes_on_the_results": {"notes": ["Within 1.5 eV of the Fermi level the density of states, per eV and atom and averaged over about 0.1 eV, is highest (1.25) at +1.45 eV. Within 1.5 eV of the Fermi level it is lowest (0.078) at the lower end of that range."]}, "run_times": {"this_property": ["Our DFT code, r²SCAN single point with density of states, 2 runs (20 atoms, 80 k-points, 504-point k-mesh for the density of states): 81 s to 2.9 min each on 16 vCPUs.", "Of these, the runs added for the analysis of the shells (methods run: r²SCAN) used 22 vCPU-minutes.", "Of these, the runs added for the analysis of the Fermi level (methods run: r²SCAN) used 47 vCPU-minutes.", "A calculation may also rest on runs that weren't added for it."]}}